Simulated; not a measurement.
{"formula": "IrGe4", "space_group": "P3_121", "property": "surface energy and work function", "of": {"face": "(1 0 -1 0)", "terminations": ["Ge, with Ir at 0.30 Å beneath it as cut", "Ge, with Ge at 0.78 Å and IrGe2 at 1.19 Å beneath it as cut"]}, "method": {"name": "r²SCAN on a slab", "program": "dft", "known_error": "In our r²SCAN tests, work functions were 0.2 eV too low on average and up to 0.7 (37 faces of 16 crystals), and five elements' mean surface energies within 21% of measurement; compounds' are untested."}, "notes": ["The surface stress is rough: in our test on one face of a metal, it went from 0.8 to 1.9 N/m with the mesh and the thickness.", "The slab's two sides differ, so its energy and stress are their means, and any pair of numbers is in the order of the terminations.", "The slab is bare and stoichiometric. A learned potential (PET-OMat) chose its cut and starting positions, from which r²SCAN relaxed it, with its middle held. A reconstruction may have been missed, and no other thickness was tried.", "The values leave out spin–orbit coupling."], "caution": "Some of these results are doubtful; see the notes after them.", "structure": {"cell": {"a": 6.233, "c": 7.805}, "sites": [["Ir", "3a", 0.3172, 0, "1/3"], ["Ge", "3b", 0.0742, 0, "5/6"], ["Ge", "3b", 0.6156, 0, "5/6"], ["Ge", "6c", 0.2194, 0.4811, 0.9501]], "relaxed_in": "r²SCAN", "starting_structure": "a calculated one from the Materials Project", "slab": {"atoms": 30, "thickness_A": 10.8, "surface_cell": {"a": 6.23, "b": 7.81, "gamma": 90.0}}}, "values": {"mean_surface_energy_J_per_m2": 1.1, "work_function_eV": [4.6, 4.51], "mean_tensile_surface_stress_averaged_over_directions_N_per_m": 1.1, "outer_atoms_move_out_from_slab_middle_A": [{"Ge": -0.23}, {"Ge": -0.49}]}, "ground_state": {"method": "r²SCAN", "program": "dft", "energy_above_hull_meV_per_atom": 38, "magnetic_order": "none"}, "notes_on_the_results": {"notes": ["Relaxing forms new Ge–Ge bonds of 2.63 Å in place of severed ones.", "It moves Ge atoms by up to 1.7 Å, so the values are of a face that has rearranged, and may no longer end as it was cut.", "The cut breaks 12.3 Ir–Ge (2.54 to 2.59 Å) and 10.3 Ge–Ge (2.77 to 2.86 Å) bonds per nm², besides 8.2 Ge–Ge (2.93 to 3.07 Å) contacts, for the two new faces together.", "Another cut of this face gives 1.11 J/m²."]}, "run_times": {"this_property": ["The learned potential PET-OMat, first guess at the structure, which DFT may not use (15 atoms): 12 s on 4 vCPUs (AMD EPYC).", "The learned potential PET-OMat, screening and relaxations of candidate slabs, 3 runs (at most 112 atoms): from 79 s (1 face) to 5.6 min (12 faces) on 16 vCPUs (AMD EPYC), summing to 8.6 min.", "r²SCAN relaxation in a fixed cell, 6 runs (cell with vacuum): from 69 s (30 atoms, 36 k-points, 7 steps) to 3.5 min (60 atoms, 24 k-points, 6 steps) on 16 vCPUs, summing to 13 min.", "r²SCAN single point, 2 runs (45 atoms, 54 k-points, cell with vacuum): 7 s each on one H100 GPU.", "r²SCAN single point, 2 runs (15 atoms): 4.8 min (819 k-points) and 5.6 min (810 k-points) on 4 vCPUs (Intel Xeon 6975P-C).", "r²SCAN single point, 6 runs: from 29 s (15 atoms, 9×9×9 k-mesh) to 3.4 min (60 atoms, 54 k-points, cell with vacuum) on 16 vCPUs (AMD EPYC), summing to 8.8 min.", "Together these used 8.9 vCPU-hours and 13 s of an H100.", "These runs were for 6 cuts of its faces together."]}}